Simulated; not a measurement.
{"guest": "O", "face": "C54-TiSi₂(131)", "about": "O in place of Ti, from the face inwards. That bears on whether it gathers at the face of a growing film of TiSi2, or is buried in it. The face was cut from the crystal with a = 4.81, b = 8.27, c = 8.54 Å, with Si and Ti outermost.", "method": "Plane-wave PAW DFT in VASP 6.6.1, with its usual datasets at 450 eV. rev-vdW-DF2 made the structures, from the proposals of the learned potential PET-MAD. RPBE, BEEF-vdW and r²SCAN+rVV10 are single points on those, with all lengths scaled to each one's own lattice. The face is an ideal one, in a small cell with no other defect, and energies are electronic unless they say otherwise. The slab is Ti20Si40, 9.8 Å thick with its lowest 18 atoms held, in a cell of 0.74 nm² by 23.3 Å. Its k-mesh is 3×2 shifted for structures and 4×4 shifted for energies, which are extrapolated from a Gaussian smearing of 0.2 eV, and have a dipole correction. The slab's runs have no spin, and each state was tested for a magnet from one start in rev-vdW-DF2. Against rev-vdW-DF2's, lengths are +0.7% in RPBE, -0.1% in BEEF-vdW, -0.4% in r²SCAN+rVV10. The guest is counted from H2O less H2, in the gas, and the atom that it replaces from solid Ti, which needn't be in equilibrium with this compound.", "search": "One Ti atom was replaced in each of 4 of its planes. At each site, PET-MAD relaxed 32 starts up to 1.5 Å off the site, and DFT the lowest one or two that stayed within 2.4 Å of it and left the other atoms on theirs. Any structure in which whole planes of the film had slid was set aside, even if lower, since these values are for the unfaulted film. The guest may be lower between the atoms, on top of the face, or where a neighbour has filled the site, none of which is sought here, and nor is any barrier.", "known_errors": ["Our check against measurements, mostly quoted ones, had only lone atoms in pure metals, with no halogen and only two on a lattice site. It added the interstitials' zero-point energies. For the deepest H's energy against the enthalpy of solution in the bulk, in 14 cases (H), rev-vdW-DF2 was off by a mean 0.11 eV (24% of their mean size), and by 21% in the changes between them, which met our mark. The first figure is 42% in RPBE, 52% in BEEF-vdW and 23% in r²SCAN+rVV10. For the face's state against the deepest, beside the enthalpy of segregation, in 15 cases (C, S, Si and H), rev-vdW-DF2 was off by a mean 0.29 eV (23% of their mean size), and by 56% in the changes between them, which missed our mark. The first figure is 25% in RPBE, 25% in BEEF-vdW and 30% in r²SCAN+rVV10. Those on a lattice site were off by 0.70 eV (50%) and 0.75 eV (79%), against measurements that we had marked beforehand as weak.", "In random samples, the differences between a case's states and tops moved by a mean 0.01 eV (1% of their mean size) and at most 0.10 eV, in 174 cases, with two more k-points each way in rev-vdW-DF2. Lone atoms' formation energies then moved by a mean 0.01 eV (1% of their mean size) and at most 0.14 eV, in 171 cases. The Bader charges' grid wasn't tested.", "Our DFT code, a second code with its own datasets, differed on the energies between states and tops by a mean 0.02 eV (1% of their mean size) and at most 0.14 eV, in 122 cases, and in r²SCAN+rVV10 by a mean 0.02 eV (1% of their mean size) and at most 0.15 eV, in 122 cases. It didn't repeat the formation energies.", "On lattice sites, a larger slab moved those differences in rev-vdW-DF2 by a mean 0.11 eV (13% of their mean size) and at most 0.53 eV, in 18 cases, and the formation energies by a mean 0.09 eV (5% of their mean size) and at most 0.59 eV, in 20 cases.", "Between the atoms, a larger slab moved those differences in rev-vdW-DF2 by a mean 0.08 eV (4% of their mean size) and at most 0.37 eV, in 9 cases, and the formation energies by a mean 0.05 eV (4% of their mean size) and at most 0.20 eV, in 9 cases.", "With three times the starts, on the same potential, 1 of 119 states and 1 of 15 tops were new or over 0.05 eV lower."], "sites": [{"site_under_the_outermost_atoms_Å": 0.0, "the_guest_lies": "beside or over the vacancy, rather than in it", "formation_energy_eV": {"rev-vdW-DF2": 0.48, "RPBE": 0.97, "BEEF-vdW": 0.7, "r²SCAN+rVV10": 0.6, "range": "0.49 eV, 71% of their mean size", "signs": "agree"}, "energy_over_that_at_4.6_Å_eV": {"rev-vdW-DF2": -2.8, "RPBE": -2.74, "BEEF-vdW": -2.92, "r²SCAN+rVV10": -2.93, "range": "0.19 eV, 7% of their mean size", "signs": "agree"}, "in_rev-vdW-DF2": {"move_off_the_site_Å": 1.39, "height_over_the_clean_face's_outermost_atoms_Å": -0.43, "nearest_neighbours_Å": {"Si": [1.73, 1.74]}, "bader_charge_e": -1.58, "largest_move_of_a_film_atom_Å": 0.21, "it_and_its_neighbours_Å": "O 0.00 0.00 -0.43; Si -1.54 -0.77 -0.56; Si 1.52 -0.84 -0.40"}}, {"site_under_the_outermost_atoms_Å": 0.6, "the_guest_lies": "beside or over the vacancy, rather than in it", "formation_energy_eV": {"rev-vdW-DF2": 1.27, "RPBE": 1.55, "BEEF-vdW": 1.33, "r²SCAN+rVV10": 1.45, "range": "0.28 eV, 20% of their mean size", "signs": "agree"}, "energy_over_that_at_4.6_Å_eV": {"rev-vdW-DF2": -2.01, "RPBE": -2.16, "BEEF-vdW": -2.28, "r²SCAN+rVV10": -2.08, "range": "0.27 eV, 13% of their mean size", "signs": "agree"}, "in_rev-vdW-DF2": {"move_off_the_site_Å": 2.02, "height_over_the_clean_face's_outermost_atoms_Å": 0.76, "nearest_neighbours_Å": {"Si": [1.71, 1.72]}, "bader_charge_e": -1.58, "largest_move_of_a_film_atom_Å": 0.24, "it_and_its_neighbours_Å": "O 0.00 0.00 0.76; Si -1.32 0.52 -0.19; Si 1.37 0.48 -0.16"}}, {"site_under_the_outermost_atoms_Å": 2.8, "the_guest_lies": "beside or over the vacancy, rather than in it", "formation_energy_eV": {"rev-vdW-DF2": 3.19, "RPBE": 3.61, "BEEF-vdW": 3.54, "r²SCAN+rVV10": 3.41, "range": "0.42 eV, 12% of their mean size", "signs": "agree"}, "energy_over_that_at_4.6_Å_eV": {"rev-vdW-DF2": -0.1, "RPBE": -0.1, "BEEF-vdW": -0.08, "r²SCAN+rVV10": -0.12, "range": "0.04 eV, of values near zero", "signs": "agree"}, "in_rev-vdW-DF2": {"move_off_the_site_Å": 1.39, "height_over_the_clean_face's_outermost_atoms_Å": -2.14, "nearest_neighbours_Å": {"Si": [1.77, 1.78], "Ti": [2.0]}, "bader_charge_e": -1.55, "largest_move_of_a_film_atom_Å": 0.35, "it_and_its_neighbours_Å": "O 0.00 0.00 -2.14; Si 1.55 0.86 -2.20; Si -1.52 0.85 -2.47; Ti 0.00 0.16 -0.14"}}, {"site_under_the_outermost_atoms_Å": 4.6, "the_guest_lies": "beside or over the vacancy, rather than in it", "formation_energy_eV": {"rev-vdW-DF2": 3.28, "RPBE": 3.71, "BEEF-vdW": 3.62, "r²SCAN+rVV10": 3.52, "range": "0.43 eV, 12% of their mean size", "signs": "agree"}, "in_rev-vdW-DF2": {"move_off_the_site_Å": 1.45, "height_over_the_clean_face's_outermost_atoms_Å": -4.41, "nearest_neighbours_Å": {"Si": [1.76, 1.76], "Ti": [2.08]}, "bader_charge_e": -1.58, "largest_move_of_a_film_atom_Å": 0.36, "it_and_its_neighbours_Å": "O 0.00 0.00 -4.41; Si 1.41 0.80 -5.10; Si -0.10 0.34 -2.68; Ti -1.63 1.04 -5.19"}}], "doubts": ["Some of these results are doubtful; see the notes after them."], "notes_on_the_results": {"doubts": ["The state at 0.0 Å isn't the lowest that was found. A structure with the guest over 2.4 Å from the site lies 0.49 eV lower, in rev-vdW-DF2 on the structures' mesh, and such structures weren't sought for themselves.", "The state at 0.6 Å isn't the lowest that was found. A structure with the guest over 2.4 Å from the site lies 0.35 eV lower, in rev-vdW-DF2 on the structures' mesh, and such structures weren't sought for themselves."]}, "run_times": ["rev-vdW-DF2 single points on a crystal at several volumes in VASP, 2 runs (2 to 6 atoms): 539 to 784 s each on 16 vCPUs (AMD EPYC).", "RPBE single points on a crystal at several volumes in VASP, 2 runs (2 to 6 atoms): 63 to 281 s each on 16 vCPUs (AMD EPYC).", "BEEF-vdW single points on a crystal at several volumes in VASP, 2 runs (2 to 6 atoms): 542 to 917 s each on 16 vCPUs (AMD EPYC).", "r²SCAN+rVV10 single points on a crystal at several volumes in VASP, 2 runs (2 to 6 atoms): 160 to 1,004 s each on 16 vCPUs (AMD EPYC).", "a search with the learned potential PET-MAD, 5 runs (60 atoms): 58 to 80 s each on 16 vCPUs (AMD EPYC, Intel Xeon).", "rev-vdW-DF2 relaxation of a slab in VASP, with the learned potential PET-MAD choosing the steps, 11 runs (60 atoms): 551 to 1,454 s each on 16 vCPUs (AMD EPYC, Intel Xeon).", "rev-vdW-DF2 single point on a slab in VASP, with Bader's charges by critic2, 6 runs (60 atoms): 597 to 3,005 s each on 16 vCPUs (AMD EPYC, Intel Xeon).", "RPBE, BEEF-vdW and r²SCAN+rVV10 single points on a slab in VASP, 5 runs (60 atoms): 2,307 to 5,010 s each on 16 vCPUs (AMD EPYC, Intel Xeon).", "rev-vdW-DF2 test for spin in VASP, 5 runs (60 atoms): 1,324 to 3,028 s each on 16 vCPUs (AMD EPYC, Intel Xeon).", "rev-vdW-DF2 relaxation of a molecule, and its single points in four functionals, in VASP, 2 runs (2 to 3 atoms): 132 to 209 s each on 16 vCPUs (AMD EPYC)."]}